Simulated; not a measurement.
{"formula": "Mg2Cu5Zn", "space_group": "P4/mmm", "property": "Bader charges", "method": {"name": "r²SCAN, with Bader's analysis of the density", "program": "our DFT code", "known_error": "In our tests on over 100 crystals, our DFT code's and VASP's mean charges of an element differed by 0.01 e in the median, and by about 0.3 e at most, in perchlorates, where our DFT code's match a calculation with all the electrons."}, "notes": ["Sites are numbered by element in the order of the structure's list, and are given only where an element's atoms differ by 0.05 e or more.", "A Bader charge is not an oxidation state: in a salt it's usually smaller, and in an alloy it also counts how the atoms share the space.", "Our own script averages the atoms' charges, and gives any maximum of the density on a bond between two like atoms of a non-metal or metalloid to those atoms.", "Electrons between the atoms, as in an electride, count as an atom's unless the density has a maximum there."], "structure": {"cell": {"a": 4.196, "c": 6.015}, "sites": [["Mg", "1a", 0, 0, 0], ["Mg", "1d", 0.5, 0.5, 0.5], ["Cu", "1b", 0, 0, 0.5], ["Cu", "4i", 0, 0.5, 0.254], ["Zn", "1c", 0.5, 0.5, 0]], "relaxed_in": "r²SCAN", "starting_structure": "a calculated one from the Open Quantum Materials Database"}, "values": {"mean_charges_e": {"Mg": 1.59, "Cu": -0.6, "Zn": -0.19}, "charges_of_unlike_sites_e": {"Cu1": -0.36, "Cu2": -0.66}, "mean_basin_volumes_Å3": {"Mg": 5.3, "Cu": 16.1, "Zn": 15.0}}, "ground_state": {"method": "r²SCAN", "program": "our DFT code", "energy_above_hull_meV_per_atom": 81, "magnetic_order": "none"}, "run_times": {"this_property": ["Our DFT code, r²SCAN single point with Bader charges (8 atoms, 810 k-points): 22 s on 4 vCPUs (AMD EPYC)."]}}